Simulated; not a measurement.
{"formula": "MgSnSe2", "space_group": "R-3m", "property": "relaxed structure and formation energy", "method": {"name": "r²SCAN", "program": "dft", "known_error": "On compounds other than oxides and halides in our tests, it missed measured formation enthalpies by 0.06 eV per atom and volumes by 1.6% on average. Its competing phases and elements may have used any of our builds. Put on one zero, their energies agreed within 0.13 meV per atom in nine of ten, but about one magnetic run in fifty ended in another state."}, "notes": ["A learned potential took the relaxation's first steps, and DFT finished it. No distortion of lower symmetry was looked for, except any that an order of spins or orbitals brings, so the crystal may be unstable against one.", "The values with spin–orbit coupling rest on a further run, with no atom moved. All the others leave it out.", "The hull is built from a list of measured and predicted phases of these elements, in the same method. Most of those were relaxed by a learned potential and then loosely by DFT, which in a few left the potential's cell as it was.", "The formation energy is relative to hcp Mg, grey Sn and trigonal Se.", "Our list of phases has no other structure of this formula, so none was compared."], "caution": "Some of these results are doubtful; see the notes after them.", "values": {"formation_energy_eV_per_atom": -0.875, "energy_above_hull_meV_per_atom": 89, "cohesive_energy_eV_per_atom": 3.38, "band_gap_eV": 0.6, "gap_is_direct": false, "least_direct_gap_eV": 0.84, "density_g_per_cm3": 5.16, "volume_Å3_per_atom": 24.2, "magnetic_order": "none", "formation_energy_with_spin_orbit_eV_per_atom": -0.868, "band_gap_with_spin_orbit_eV": 0.57, "least_direct_gap_with_spin_orbit_eV": 0.79, "dimensions_of_bonding": 3, "is_polar": false, "nearest_neighbours_Å": {"Mg–Se": 2.79, "Sn–Se": 3.01}, "neighbours": {"Mg": "6 Se at 2.79 Å [MgSe₆ octahedron, angles 86 to 94°]", "Sn": "6 Se at 3.01 Å [SnSe₆ octahedron, angles 85 to 95°]", "Se": "3 Mg at 2.79 Å and 3 Sn at 3.01 Å"}, "lowest_mixture_of_other_formulas": [{"formula": "MgSe", "space_group": "P6_3mc", "share_of_atoms": 0.5, "formation_energy_eV_per_atom": -1.473, "structure_is_from": "the Materials Project"}, {"formula": "SnSe", "space_group": "Pnma", "share_of_atoms": 0.5, "formation_energy_eV_per_atom": -0.455, "structure_is_from": "the Materials Project"}], "energy_above_that_mixture_meV_per_atom": 89}, "structure": {"cell": {"a": 4.072, "c": 20.226}, "sites": [["Mg", "3a", 0, 0, 0], ["Sn", "3b", 0, 0, 0.5], ["Se", "6c", 0, 0, 0.2594]], "relaxed_in": "r²SCAN", "before_relaxation": {"source": "a calculated one from the Alexandria database", "space_group": "R-3m", "cell": {"a": 4.102, "c": 20.277}, "sites": [["Mg", "3a", 0, 0, 0], ["Sn", "3b", 0, 0, 0.5], ["Se", "6c", 0, 0, 0.2595]]}}, "notes_on_the_results": {"notes": ["With a gap as narrow as this crystal's, r²SCAN can put the wrong valley lowest, as it does in Ge.", "Through its 6 Se, Mg shares edges with 6 Mg and 6 Sn, and corners with 6 Sn. Through its 6 Se, Sn shares edges with 6 Mg and 6 Sn, and corners with 6 Mg.", "The MgSe in the mixture lies 11 meV per atom below a measured form, which is in space group Fm-3m (COD 9008673).", "No moments survive from a start with parallel spins.", "The band gap is indirect, from the zone-boundary point k = (0, 0, 1.5) to a point near k = (0.26, 0.26, 1.5). The least direct gap lies at the zone-boundary point k = (0, 0, 1.5). Here k is in the reciprocal axes of the conventional cell.", "At its size, the gap in r²SCAN is typically 20 to 40% too narrow, by our tests, and can be under half the real one."]}, "run_times": {"relaxation_and_ground_state": ["The learned potential PET-MAD, first guess at the structure, which DFT may not use (4 atoms): 16 s on 4 vCPUs (AMD EPYC).", "r²SCAN single point, 3 runs (4 atoms): from 4 s (108 k-points) to 7 s (500 k-points) on 4 vCPUs (AMD EPYC), summing to 17 s.", "r²SCAN relaxation (4 atoms, 108 k-points, 4 steps): 6 s on 4 vCPUs (AMD EPYC).", "r²SCAN single point with band energies, 3 runs (4 atoms, 256 k-points): from 6 s (bands at 31 k-points) to 9 s (bands at 151 k-points) on 4 vCPUs (AMD EPYC), summing to 22 s.", "r²SCAN+SOC single point with band energies (4 atoms, 108 k-points, bands at 9 k-points): 7 s on 4 vCPUs (AMD EPYC).", "Together these used 4.5 vCPU-minutes."]}}